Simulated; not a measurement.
{"fragment": "CH3OH", "formula": "CH4O", "covered_by": "CH2CHCHCH2*, 2 in the cell, or 2.0 a nm²", "face": "Ru(0001)", "about": "Part of a network of reactions for the thermal atomic layer deposition of Ru on itself. The slab was cut from the crystal at rev-vdW-DF2's lattice (a = 2.711, c = 4.276 Å), and is 6.4 Å thick, with its lowest 50% of atoms held. In rev-vdW-DF2's tests of this slab with Cl, CO and an adatom, a finer k-mesh than the energies' moved an energy of adsorption by up to 0.01 eV (0.5%), a wider cell (where the site was the same) by 0.01 eV (0.6%), and more held layers by 0.07 eV (3.3%), where the percentages are of those energies' mean size.", "method": "Plane-wave PAW DFT in our DFT code. rev-vdW-DF2 made the structures and vibrations, from starts that learned potentials proposed, and r²SCAN+rVV10, optB88-vdW and RPBE are single points on those structures. optB88-vdW is close kin to rev-vdW-DF2, so their agreement shows little. RPBE has no dispersion, so it binds large fragments too weakly, to the slab and to each other. A star marks what is adsorbed. Energies are electronic, with no zero-point energy unless they say so. PET-MAD ran with D3 dispersion. The slab is Ru64, with its lowest 32 atoms held, in a cell of 1.02 nm² by 22.5 Å, with a dipole correction. Its k-mesh is 2×2 shifted for structures and 3×3 shifted for energies, which are extrapolated from a Gaussian smearing of 0.2 eV. Each energy had a search for lower electronic states. rev-vdW-DF2's also tested for a magnet, and the other methods have spin only where it found one. In a bond or a structure the slab's atoms are marked (s) and the layer's (l), and z is from the slab's highest atom under the layer alone. Atoms count as bonded within 1.22 times the sum of their covalent radii plus 0.1 Å, and hollows of different stacking aren't told apart. Wavenumbers are with the slab held still, so by the reduced mass the stretch of a bond to one of its atoms is too low, by up to about half where that atom is much the lighter. The layer is held still too, so the stretch of a heavy atom's bond to one of its light atoms can be several times too low. The layer's copies are spectators, and whatever the equation names is added to them. Every structure has that same count, which stay whole on the slab but are arranged anew, and its energy is taken against the layer alone, as its own search arranged it, which needn't be the lowest way. What is added can squeeze the spectators into the rest of a small cell, which can cost more than on a wide face at this coverage. Only a metal atom that is added, bare or in a complex, may bond to spectators, and not if one of its ligands is their like. Any other bond to one counts as another species, and so as another step. Whether such a layer would form, or last at a process's temperature, isn't tested here.", "the_layer_alone_in_rev-vdW-DF2": {"copies_by_their_bonds": {"C to 1 Ru (×2); C to 2 Ru; C to 3 Ru": 2}}, "known_errors": ["Against 9 binding energies of H, O and small molecules on Ru, Rh and Ir, derived from measurements, the mean absolute error was 0.33 eV (29% of the mean size) in rev-vdW-DF2, 0.49 (43%) in r²SCAN+rVV10, 0.33 (29%) in optB88-vdW and 0.29 (25%) in RPBE. In rev-vdW-DF2, all of them were too strong. RPBE's error is mostly that of NH₃ and two alkanes, which it binds too weakly or not at all. In rev-vdW-DF2, 7 differences between them of over 0.2 eV (0.61 on average) were 25% off, and 100% had the right sign. So rev-vdW-DF2 missed our pass mark (0.2 eV and 25%, with differences under 50% off and 85% right in sign). Trends between faces are barely tested. No measured case had a halogen, a precursor or a large ligand, or was on Mo or a compound.", "That check is of clean faces. Among spectators only two values were checked, water's binding among O on Ru and CO's barrier to burning among O on Rh (with 0.44 of a layer, against the measured 0.5), and the mean absolute error was 0.18 eV (20% of the mean size) in rev-vdW-DF2, 0.33 (37%) in r²SCAN+rVV10, 0.18 (21%) in optB88-vdW and 0.27 (30%) in RPBE. These are too few for a pass.", "A lower arrangement may exist. A fragment that is no step's reactant has seldom had such a start.", "Of 161 random states and tops on covered faces, a search twice as long from another seed found one lower by over 0.1 eV for 29 (18%), by 1.12 eV at most, and only a higher one for 25. It found one for 1 of the 2 that had none.", "In 14 random cases with no spin in the narrower cells, VASP's r²SCAN+rVV10 gave the saddles' heights over their two ends within 0.008 eV of this program's on average (1.0% of their mean size), and 0.04 eV at worst."], "search": "The learned potential PET-MAD relaxed 72 starts, and then 32 changes to the lowest. Another learned potential relaxed the lowest again. DFT relaxed 4 of the proposed structures.", "reaction": "CH3OH(g) → CH3OH*", "its_energy_eV": {"covered": {"rev-vdW-DF2": -0.57, "r²SCAN+rVV10": -0.7, "optB88-vdW": -0.62, "RPBE": 0.16, "range": "0.86 eV, 168% of their mean size (0.13 eV without RPBE)", "signs": "differ, but only by RPBE's"}, "clean": {"rev-vdW-DF2": -0.76, "r²SCAN+rVV10": -0.92, "optB88-vdW": -0.78, "RPBE": -0.12}}, "rise_from_the_clean_face_eV": {"rev-vdW-DF2": 0.19, "r²SCAN+rVV10": 0.22, "optB88-vdW": 0.16, "RPBE": 0.29, "range": "0.13 eV, 60% of their mean size (0.06 eV without RPBE)", "signs": "agree"}, "in_rev-vdW-DF2": {"bonded": "no bond to the slab", "bonded_on_the_clean_face": "O to 1 Ru", "bonds_to_the_slab_Å": "none, and the nearest contact is 2.45 Å", "own_bonds_Å": {"C1–H2": 1.11, "C1–H3": 1.1, "C1–H4": 1.1, "C1–O5": 1.44, "O5–H6": 0.99}, "bader_charge_e": -0.05, "bader_charges_e": {"C1": 0.46, "H2": 0.02, "H3": 0.01, "H4": 0.02, "O5": -1.07, "H6": 0.52}, "work_function_eV": {"the_layer_alone": 3.98, "with_it": 3.7}, "wavenumbers_cm-1": "89 103 117 146 181 213 526 970 1046 1121 1299 1403 1430 1435 2867 2968 3029 3214", "to_the_nearest_spectators_Å": ["H4–H(l) 2.24", "O5–H(l) 2.41"], "structure_Å": "C1 0.00 0.00 3.23; H2 -0.34 0.87 2.63; H3 -0.72 -0.22 4.03; H4 0.97 0.24 3.67; O5 0.19 -1.16 2.40; H6 -0.70 -1.46 2.07; H(l) 2.54 0.92 2.22; H(l) 2.02 -2.70 2.67"}, "notes": ["CH3OH* is bound differently on the clean face (O to 1 Ru), so the two faces' values are of unlike states."], "run_times": ["a search for a fragment's layers with the learned potential PET-MAD (124 atoms): 1,649 s on 16 vCPUs (AMD EPYC).", "anneals by molecular dynamics, and relaxations with a learned potential, and not DFT (84 atoms): 85 s on one shared H100.", "relaxations with a learned potential, and not DFT, 2 runs (84 to 90 atoms): 1 to 2 s each on one shared H100.", "rev-vdW-DF2 relaxation of a slab in our DFT code, 8 runs (84 to 90 atoms): 66 to 496 s each on 16 vCPUs (AMD EPYC, Intel Xeon).", "rev-vdW-DF2 single point on a slab in our DFT code, with a search for lower electronic states, 5 runs (84 to 90 atoms): 41 to 866 s each on 16 vCPUs (AMD EPYC, Intel Xeon).", "a search for a fragment's poses with the learned potential PET-MAD (70 atoms): 134 s on 16 vCPUs (AMD EPYC).", "a search for a fragment's poses among spectators with the learned potential PET-MAD (90 atoms): 377 s on 16 vCPUs (Intel Xeon).", "r²SCAN+rVV10 single point on a slab in our DFT code, with a search for lower electronic states, 2 runs (84 to 90 atoms): 130 to 284 s each on 16 vCPUs (AMD EPYC, Intel Xeon).", "optB88-vdW single point on a slab in our DFT code, with a search for lower electronic states, 2 runs (84 to 90 atoms): 45 to 76 s each on 16 vCPUs (AMD EPYC).", "RPBE single point on a slab in our DFT code, with a search for lower electronic states, 2 runs (84 to 90 atoms): 36 to 71 s each on 16 vCPUs (AMD EPYC, Intel Xeon).", "rev-vdW-DF2 force constants of an adsorbate by finite differences in our DFT code (90 atoms): 977 s on 16 vCPUs (Intel Xeon)."]}